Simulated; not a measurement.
{"formula": "Tl4WF6", "space_group": "P4/mnc", "property": "band gap", "method": {"name": "HSE06, without phonons or spin–orbit coupling", "program": "dft", "known_error": "In our tests HSE06 left no gap in two magnets that are measured to have one of about 1 eV or more."}, "notes": ["The calculation keeps the crystal's symmetry, so it could miss a gap that needs orbitals or charges to order, or atoms to pair.", "Spin–orbit coupling, which is left out, can open a gap in a partly filled 4d or 5d shell.", "An atomic sphere holds only a third to three quarters of a 4d or 5d ion's spin.", "The remaining notes are on the crystal's structure and ground state.", "The magnetic orders were compared without spin–orbit coupling, which is strong on W, and can change which is lowest.", "r²SCAN+U can choose the wrong magnetic order, or give one to a crystal that really has none."], "caution": "The crystal's structure or ground state is in some doubt; see the notes after the results.", "values": {"band_gap_eV": 0.0, "sizes_of_the_largest_moments_within_atomic_spheres_μB": {"W": 1.46}}, "structure": {"cell": {"a": 7.661, "c": 8.419}, "sites": [["Tl", "8g", 0.1663, 0.6663, 0.25], ["W", "2a", 0, 0, 0], ["F", "4e", 0, 0, 0.2467], ["F", "8h", 0.1017, 0.2515, 0]], "relaxed_in": "r²SCAN+U (U = 3 eV on W)", "starting_structure": "a calculated one from the Alexandria database"}, "ground_state": {"method": "r²SCAN+U", "program": "dft", "energy_above_hull_meV_per_atom": 170, "band_gap_eV": 0.0, "band_gap_with_spin_orbit_eV": 0.0, "magnetic_order": "ferromagnetic", "kind_of_order_is_decided_in_this_method": false}, "notes_on_the_results": {"notes": ["Neither spin has a gap at the Fermi level in HSE06.", "The remaining notes are on the crystal's structure and ground state.", "The crystal's relaxation moved far from the starting structure.", "The lowest calculated mixture of competing phases rests on the fitted energy of W, with which that metal's compounds are usually off by 0.1 eV for each of its atoms, and seldom by over 0.3. Alloys and other metal-rich compounds of W are left out in r²SCAN+U, and one of them might lower the mixture.", "The magnetic order is undecided, since the lowest states are too close to rank with confidence.", "The ground state's Fermi level lies about 0.6 eV above a gap of about 1.4 eV, with 2 electrons between them for every 22 atoms.", "The crystal comes out as a metal with its U, which suits insulators: a U favours moments, and an order of charges or orbitals that would open a gap can be missed."]}, "run_times": {"this_property": ["HSE06 single point with band energies (22 atoms, 32 k-points, bands at 1 k-point, spin-polarised): 1.9 min on 16 vCPUs (Intel Xeon).", "PBEsol+U single point, 2 runs (22 atoms, 8 k-points, spin-polarised): 17 to 18 s each on 4 vCPUs (Intel Xeon).", "PBEsol+U search for the lowest filling of the orbitals (22 atoms, 8 k-points, spin-polarised, light settings): 82 s on 4 vCPUs (Intel Xeon).", "HSE06 single point (22 atoms, 32 k-points, spin-polarised): 96 s on 16 vCPUs (Intel Xeon).", "Together these used 64 vCPU-minutes."]}}